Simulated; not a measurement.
{"formula": "MgZn4", "space_group": "Cmcm", "property": "relaxed structure and formation energy", "method": {"name": "r²SCAN", "program": "dft", "known_error": "On alloys and other crystals with few anions or none in our tests, it missed measured formation enthalpies by 0.05 eV per atom and volumes by 1.5% on average. Its competing phases and elements may have used any of our builds. Put on one zero, their energies agreed within 0.13 meV per atom in nine of ten, but about one magnetic run in fifty ended in another state."}, "notes": ["A learned potential took the relaxation's first steps, and DFT finished it. No distortion of lower symmetry was looked for, except any that an order of spins or orbitals brings, so the crystal may be unstable against one.", "The hull is built from a list of measured and predicted phases of these elements, in the same method. Most of those were relaxed by a learned potential and then loosely by DFT, which in a few left the potential's cell as it was.", "The states at the Fermi level are averaged over about 0.1 eV.", "A label such as Zn1 counts that element's sites, in the structure's order.", "The formation energy is relative to hcp Mg and hcp Zn.", "Our list of phases has no other structure of this formula, so none was compared."], "structure": {"cell": {"a": 4.244, "b": 12.749, "c": 5.769}, "sites": [["Mg", "4c", 0, 0.4018, 0.25], ["Zn", "4a", 0, 0, 0], ["Zn", "4c", 0, 0.6232, 0.25], ["Zn", "8f", 0, 0.1971, 0.0069]], "relaxed_in": "r²SCAN", "before_relaxation": {"source": "a calculated one from the Alexandria database", "space_group": "Cmcm", "cell": {"a": 4.358, "b": 12.941, "c": 5.785}, "sites": [["Mg", "4c", 0, 0.4017, 0.25], ["Zn", "4a", 0, 0, 0], ["Zn", "4c", 0, 0.6208, 0.25], ["Zn", "8f", 0, 0.1979, 0.004]]}}, "values": {"formation_energy_eV_per_atom": -0.024, "energy_above_hull_meV_per_atom": 80, "cohesive_energy_eV_per_atom": 1.54, "band_gap_eV": 0.0, "states_at_fermi_level_per_eV_per_atom": 0.24, "unenhanced_sommerfeld_coefficient_mJ_per_K2_per_mol_of_atoms": 0.56, "density_g_per_cm3": 6.08, "volume_Å3_per_atom": 15.61, "magnetic_order": "none", "dimensions_of_bonding": 3, "is_polar": false, "nearest_neighbours_Å": {"Zn–Zn": 2.51, "Mg–Zn": 2.82}, "neighbours": {"Mg": "13 Zn at 2.82 to 2.96 Å", "Zn1": "8 Zn (2 at 2.51, 2 at 2.88 and 4 at 3.01 Å, the nearest two 180° apart) and 4 Mg at 2.85 Å [cuboctahedron]", "Zn2": "10 Zn (4 at 2.71, 2 at 2.73 and 4 at 3.01 Å) and 3 Mg (1 at 2.82 and 2 at 2.90 Å)", "Zn3": "8 Zn at 2.51 to 2.96 Å and 3 Mg (2 at 2.88 and 1 at 2.96 Å)"}, "shortest_distances_of_other_pairs_Å": {"Mg–Mg": 3.82}, "lowest_mixture_of_other_formulas": [{"formula": "Mg2Zn11", "space_group": "Pm-3", "share_of_atoms": 0.743, "formation_energy_eV_per_atom": -0.084, "structure_is_from": "the Materials Project"}, {"formula": "MgZn2", "space_group": "P6_3/mmc", "share_of_atoms": 0.257, "formation_energy_eV_per_atom": -0.165, "structure_is_from": "the Materials Project"}], "energy_above_that_mixture_meV_per_atom": 80}, "notes_on_the_results": {"notes": ["No lower state came from starting with parallel spins."]}, "run_times": {"relaxation_and_ground_state": ["The learned potential PET-MAD, first guess at the structure, which DFT may not use (10 atoms): 10 s on 4 vCPUs (AMD EPYC).", "r²SCAN single point, 5 runs (10 atoms): from 8 s (192 k-points, light settings) to 18 s (576 k-points) on 4 vCPUs (AMD EPYC), summing to 62 s.", "r²SCAN relaxation, 2 runs (10 atoms): 8 s (240 k-points, 6 steps) and 14 s (576 k-points, 5 steps) on 16 vCPUs (AMD EPYC).", "r²SCAN single point with band energies (10 atoms, 270 k-points, bands at 244 k-points): 8 s on 16 vCPUs (AMD EPYC).", "Together these used 13 vCPU-minutes."]}}